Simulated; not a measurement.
{"subject": "Diffusion of one Sb adatom on bare β-Si₃N₄(0001)", "series": ["Adatoms on bare β-Si₃N₄(0001), in which the adatom changes", "Sb adatoms on bare faces of compounds and semiconductors, in which the substrate changes"], "substrate": "The cell has H₁₈N₆₀Si₄₅ and one adatom, in 13.16 × 13.16 Å at 120°, and is 22.8 Å high. The slab was cut from the bulk crystal, with five atomic planes. Its lowest layers are held at the bulk's places, and their cut bonds are capped with H. Its top was annealed with the learned potential PET-MAD-S 1.6, and r²SCAN+rVV10 then chose among several forms. Its lattice constants are r²SCAN+rVV10's. This is the cleaved face, whose threefold Si and twofold N atoms have states in the gap. The crystal's own narrow channels run straight through the slab, to its held back. So a structure in which the slab's atoms have moved far can count some of that gain as binding. The clean slab was relaxed in each semilocal method, also from one random shake, which found nothing lower by over 0.02 eV.", "method": {"r²SCAN+rVV10": "Plane-wave PAW in the DFT code, with a cutoff of 510 eV (the middle of a smooth one), 2 × 2 k-points centred on Γ, Gaussian smearing of 0.01 eV extrapolated to zero, and a dipole correction. Spin is collinear, with a free moment. Each site and saddle is converged to 0.03 eV/Å on DFT's own forces, and each saddle's DFT curvature along its path is negative or nearly zero, unless a doubt says otherwise. Forces had an SCF tolerance of 1e-6 eV an atom, which is looser than the default. Each energy had the default, and the program's search for lower electronic states.", "rev-vdW-DF2": "Converged in the same way in the same cell, with a cutoff of 510 eV. Its points began at r²SCAN+rVV10's, and it had no search of its own for other sites or paths.", "PBEsol": "Converged in the same way in the same cell, with a cutoff of 510 eV. Its points began at r²SCAN+rVV10's, and it had no search of its own for other sites or paths.", "HSE06+D3(BJ)": "Single points on r²SCAN+rVV10's structures, at 510 eV, with the search for lower electronic states. D3 has its published weights, under which its coefficients can jump along a path, so the barriers are HSE06's without it. Only each route's highest saddle was repeated.", "search": "The learned potential PET-MAD-S v1.6.0, corrected to this case's 60 r²SCAN+rVV10 points, proposed the structures. From 17 unlike places it found 4 sites and traced 7 paths between sites. Exchange with the surface's atoms isn't covered. Every energy here is DFT's, but which sites a saddle joins, and the stability of each point in other directions, rest on that corrected potential. One more round let routes stop at minima beneath the surface that lie above the lowest site, and gave no clearly lower route on the corrected potential.", "left_out": "The energies have no zero-point or thermal part, and no spin–orbit coupling. The cell is neutral, and the surface has no defects but those named."}, "known_errors": ["Against 87 measured barriers on flat faces, mostly of metals, r²SCAN+rVV10's median error is 26% (0.08 eV), more often too high than too low, which misses our mark of 20%. Between cases that share an adatom or a substrate and differ by over 0.1 eV, it has the right order in 169 of 186 pairs, with a mean error of 47% of the mean difference. The measurements have errors too, and those of different laboratories sometimes differ severalfold. Only 9 of them aren't on metals (Ge(001), Si(001), TiO2(110), graphene), and there the median error is 31% (0.09 eV), or 26% in PBEsol.", "Against 26 measured adsorption energies of metal atoms, nearly all on metals, r²SCAN+rVV10's median error is 26% (0.53 eV; always guessing the measured median gives 15%), and it binds too strongly in 21. That misses our mark of 10%.", "A harder search from other starts, begun on another potential, was made for 19 random cases of this sort (4 slower ones, on the less symmetric faces above all, had not ended, and may do worse). It changed 1 of 18 barriers by over 0.03 eV (+0.12 eV), and 3 more had a value in only one of the searches. Rearranged structures are only met by chance, and it met one over 0.1 eV below the usual search's lowest in 4 of those cases. In one its lowest site was 0.1 eV (3%) lower.", "Thicker or wider slabs of this sort weren't tried with an adatom."], "meanings": "An adsorption energy is from the clean slab and the free atom, and is negative where the atom binds. A barrier for hopping is the highest saddle on the lowest route that was found from the adatom's lowest site to a copy of it, less that site's energy. A structure counts as rearranged, and not as a site, if an atom of the slab has left its place, or if the adatom lies over 2 Å below where it would touch the slab from above (by covalent radii).", "energies_eV": {"barrier for hopping, in the easiest direction": {"r²SCAN+rVV10": 1.557, "rev-vdW-DF2": 1.402, "PBEsol": 1.582, "HSE06": 1.717}, "adsorption energy": {"r²SCAN+rVV10": -3.072, "rev-vdW-DF2": -3.134, "PBEsol": -3.309, "HSE06+D3(BJ)": -3.244}}, "agreement_between_methods": ["The barrier for hopping spans 0.315 eV among these 4 methods, or 20% of their mean size.", "The adsorption energy spans 0.237 eV among these 4 methods, or 7% of their mean size.", "They agree on the sign of each energy that more than one of them gives."], "rates_per_second": {"about": "At 25, 100, 250 and 400 °C, for crossing one copy of that saddle from the site that its barrier counts from, by transition-state theory with no tunnelling or recrossing. Every method takes r²SCAN+rVV10's prefactors, which treat the adatom alone, on a held slab, as a quantum harmonic oscillator. The prefactors haven't been checked against measurements, and an error of 0.1 eV in a barrier changes a rate 49-fold at 25 °C and 5.6-fold at 400 °C.", "hopping, in the easiest direction": {"prefactor": "6.9e12, 6.8e12, 6.7e12, 6.7e12 (from vibrations of 2.3, 5.0 and 5.9 THz at the site, and 1.9 and 5.4 THz across the saddle)", "r²SCAN+rVV10": "3.3e-14, 6.3e-9, 6.7e-3, 1.5e1", "rev-vdW-DF2": "1.4e-11, 7.9e-7, 2.1e-1, 2.1e2", "PBEsol": "1.2e-14, 2.9e-9, 3.9e-3, 9.5e0", "HSE06": "6.5e-17, 4.4e-11, 1.9e-4, 9.3e-1", "fastest_over_slowest": "2.1e5, 1.8e4, 1.1e3, 2.3e2"}}, "routes_in_r²SCAN+rVV10": {"barrier for hopping, in the easiest direction": "Routes of this height span the whole plane. On the corrected potential one of them has 7 moves, of 1.5, 0.9, 0.7, 1.6, 2.4, 0.7 and 1.0 Å, and advances by (0.0, -7.6) Å."}, "sites_and_saddles_in_r²SCAN+rVV10": {"lowest site": {"nearest_neighbours_A": "1 N at 2.10, 1 N at 2.37, 1 Si at 2.43", "height_over_the_clean_slab's_outermost_atom_A": 1.03, "most_displaced_atom_of_the_slab": "Si, by 0.41 Å", "adatom's_Bader_charge_e": 0.9, "adatom's_Hirshfeld_moment_muB": 0.04, "cell's_moment_muB": 1.0, "highest_filled_and_lowest_empty_level_at_the_sampled_k_points_from_the_vacuum_eV": {"r²SCAN+rVV10": [-5.34, -3.35], "HSE06+D3(BJ)": [-5.67, -3.03]}, "atoms_around_the_adatom_A": "Sb 0.00 0.00 0.00; N 0.53 1.57 -1.29; N -1.04 -1.70 -1.29; Si -2.01 -0.30 -1.33; Si 2.26 1.61 -1.24; N -1.60 0.57 -2.78; Si -0.47 1.88 -2.70; N 2.90 -1.48 -1.27; Si -0.75 -2.68 -2.66; Si 2.13 -2.86 -1.52; N -3.73 -0.51 -1.04; N 2.77 0.92 -2.76; N 0.97 -2.98 -2.75"}, "saddle of the hop": {"energy_over_the_lowest_site_eV": 1.557, "nearest_neighbours_A": "1 N at 2.09", "height_over_the_clean_slab's_outermost_atom_A": 1.37, "most_displaced_atom_of_the_slab": "Si, by 0.26 Å", "adatom's_Bader_charge_e": 0.49, "adatom's_Hirshfeld_moment_muB": 0.9, "cell's_moment_muB": 1.0, "highest_filled_and_lowest_empty_level_at_the_sampled_k_points_from_the_vacuum_eV": {"r²SCAN+rVV10": [-5.36, -4.18], "HSE06+D3(BJ)": [-5.46, -4.04]}, "adatom's_rough_share_of_the_motion_along_the_path": 0.7, "atoms_around_the_adatom_A": "Sb 0.00 0.00 0.00; N -1.13 -0.42 -1.71; Si -0.56 0.45 -3.10; Si -1.92 -1.85 -1.88; N 1.14 0.62 -3.01; Si 0.73 -3.08 -1.66; N 3.11 -0.77 -1.60; N -1.05 -3.21 -1.36; N 1.46 3.02 -1.58; Si -1.83 2.81 -1.65; Si 2.18 -0.78 -3.00; N 1.08 -2.13 -3.07; N -1.22 2.03 -3.08; Si 1.86 2.21 -2.99"}, "other site 1": {"energy_over_the_lowest_site_eV": 0.153, "nearest_neighbours_A": "1 N at 2.14, 1 Si at 2.61", "height_over_the_clean_slab's_outermost_atom_A": 1.47, "most_displaced_atom_of_the_slab": "Si, by 0.36 Å", "adatom's_Bader_charge_e": 0.47, "adatom's_Hirshfeld_moment_muB": 0.82, "cell's_moment_muB": 1.0, "highest_filled_and_lowest_empty_level_at_the_sampled_k_points_from_the_vacuum_eV": {"r²SCAN+rVV10": [-5.33, -3.8]}, "atoms_around_the_adatom_A": "Sb 0.00 0.00 0.00; N -1.06 0.69 -1.72; Si 1.99 -0.19 -1.68; Si -0.62 -0.19 -3.18; N 1.08 -0.38 -3.19; Si -1.90 2.08 -1.95; N 3.00 1.10 -1.71; N 0.58 -3.19 -1.69; N 3.00 -1.71 -1.47; N -1.35 -1.74 -3.12"}, "other site 2": {"energy_over_the_lowest_site_eV": 0.208, "nearest_neighbours_A": "1 N at 2.06, 1 Si at 2.67, 1 Si at 2.84", "height_over_the_clean_slab's_outermost_atom_A": 1.32, "most_displaced_atom_of_the_slab": "Si, by 0.33 Å", "adatom's_Bader_charge_e": 0.58, "adatom's_Hirshfeld_moment_muB": 0.37, "cell's_moment_muB": 1.0, "highest_filled_and_lowest_empty_level_at_the_sampled_k_points_from_the_vacuum_eV": {"r²SCAN+rVV10": [-5.48, -4.57]}, "atoms_around_the_adatom_A": "Sb 0.00 0.00 0.00; N -1.23 -0.12 -1.65; Si 1.98 -0.86 -1.57; Si -1.82 1.46 -1.63; Si -0.69 -0.94 -3.07; N 1.03 -1.07 -3.04; N 2.99 0.42 -1.56; N 2.95 -2.38 -1.31; N -3.55 1.36 -1.31; N -1.37 2.35 -3.01; N 0.59 3.75 -1.55; N -1.39 -2.49 -3.03; N 0.55 -3.86 -1.54"}}, "clean_surface": {"band_edges_on_a_Γ_centred_3x3_mesh_from_the_vacuum_eV": {"r²SCAN+rVV10": [-6.19, -3.34], "HSE06+D3(BJ)": [-6.75, -3.02]}, "the_same_at_the_k_points_of_the_adatom's_runs,_which_can_miss_the_edges": {"r²SCAN+rVV10": [-6.19, -3.35], "HSE06+D3(BJ)": [-6.75, -3.03]}}, "free_atom": {"moment_muB": {"r²SCAN+rVV10": 3.0, "rev-vdW-DF2": 3.0, "PBEsol": 3.0, "HSE06+D3(BJ)": 3.0}}, "run_times": ["r²SCAN+rVV10 relaxation of a clean slab (123 atoms): 97 s on 16 vCPUs (AMD EPYC).", "search for sites and paths on the learned potential PET-MAD-S v1.6.0 (124 atoms): 537 s on 16 vCPUs (AMD EPYC).", "r²SCAN+rVV10 single points that steer the search in the DFT code, 10 runs (124 atoms): 136 to 417 s each on 16 vCPUs (AMD EPYC, AMD EPYC 9755, Intel Xeon, Intel Xeon Platinum 8375C).", "search for sites and paths on the learned potential PET-MAD-S v1.6.0, corrected to the DFT points so far, 7 runs (124 atoms): 776 to 2,722 s each on 16 vCPUs (AMD EPYC, Intel Xeon).", "r²SCAN+rVV10 points that settle a minimum, and its search for lower states, in the DFT code, 4 runs (124 atoms): 604 to 1,246 s each on 16 vCPUs (AMD EPYC, Intel Xeon).", "r²SCAN+rVV10 points that settle a saddle, and its search for lower states, in the DFT code (124 atoms): 1,917 s on 16 vCPUs (Intel Xeon).", "r²SCAN+rVV10 single point of a clean slab, with the search for lower states, in the DFT code (123 atoms): 93 s on 16 vCPUs (AMD EPYC).", "r²SCAN+rVV10 states of a free atom in the DFT code (1 atoms): 122 s on 8 vCPUs (AMD EPYC).", "r²SCAN+rVV10 single point of a clean slab, for its band edges, in the DFT code (123 atoms): 9 s on one H200.", "r²SCAN+rVV10 single points for the adatom's vibrations in the DFT code, 2 runs (124 atoms): 399 to 559 s each on 16 vCPUs (Intel Xeon).", "rev-vdW-DF2 relaxation of a clean slab, 2 runs (123 atoms): 43 to 146 s each on 16 vCPUs (AMD EPYC).", "rev-vdW-DF2 single point of a clean slab, with the search for lower states, in the DFT code (123 atoms): 86 s on 16 vCPUs (AMD EPYC).", "rev-vdW-DF2 states of a free atom in the DFT code (1 atoms): 109 s on 8 vCPUs (Intel Xeon).", "rev-vdW-DF2 points that settle a saddle, and its search for lower states, in the DFT code (124 atoms): 425 s on 16 vCPUs (Intel Xeon).", "rev-vdW-DF2 points that settle a minimum, and its search for lower states, in the DFT code, 3 runs (124 atoms): 168 to 834 s each on 16 vCPUs (AMD EPYC, Intel Xeon).", "PBEsol relaxation of a clean slab, 2 runs (123 atoms): 29 to 96 s each on 16 vCPUs (AMD EPYC).", "PBEsol single point of a clean slab, with the search for lower states, in the DFT code (123 atoms): 79 s on 16 vCPUs (AMD EPYC).", "PBEsol states of a free atom in the DFT code (1 atoms): 46 s on 8 vCPUs (Intel Xeon).", "PBEsol points that settle a saddle, and its search for lower states, in the DFT code (124 atoms): 892 s on 16 vCPUs (Intel Xeon).", "PBEsol points that settle a minimum, and its search for lower states, in the DFT code, 3 runs (124 atoms): 201 to 350 s each on 16 vCPUs (Intel Xeon).", "HSE06+D3(BJ) single point of a clean slab, with the search for lower states, in the DFT code (123 atoms): 34 s on one H100.", "HSE06+D3(BJ) states of a free atom in the DFT code (1 atoms): 38 s on 8 vCPUs (Intel Xeon).", "HSE06+D3(BJ) single point of a clean slab, for its band edges, in the DFT code (123 atoms): 9 s on one H100.", "HSE06+D3(BJ) single points, with the search for lower states, in the DFT code (124 atoms): 1,532 s on 32 vCPUs (Intel Xeon)."]}